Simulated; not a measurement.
{"property": "adsorption energy", "adsorbate": "Ru(EtCp)2", "adsorbate_name": "bis(ethylcyclopentadienyl)ruthenium", "adsorbate_formula": "C14H18Ru", "surface": "bare Ru(0001)", "series": ["Adsorption of compounds of Ru on bare Ru(0001), changing the ligands", "Adsorption of Ru(EtCp)2 on the close-packed faces of bare metals, changing the metal", "Adsorption of Ru(EtCp)2 on the metals, nitrides and oxides that meet in selective deposition, changing the surface", "Adsorption of Ru(EtCp)2 on Ru(0001), changing how the surface is ended"], "definition": "The energy of the slab with one adsorbate, less those of the relaxed clean slab and the free adsorbate, so that a negative one means binding. It has no zero-point, thermal or spin–orbit term.", "method": "Plane-wave PAW DFT, with a dipole correction and Gaussian smearing of 0.2 eV, extrapolated to none. r²SCAN+rVV10 relaxed the slabs at a cutoff of 570 eV with a shifted 2×2 mesh, and their energies are single points with a shifted 3×3 mesh. rev-vdW-DF2 and vdW-DF2 each relaxed the lowest structure and its references again, with no search of its own (so a looser form may be lower in it) and with the slab scaled to its own lattice, at 510 eV (570 for vdW-DF2). The free adsorbate is in a box, at Γ with 0.01 eV of smearing, relaxed from a conformer that the learned potential OrbMol chose. The DFT code's cutoffs are the middle of a smooth edge, and its single points have its search for lower electronic states. The slab's runs have no spin, and that with the adsorbate was tested for a magnetic state.", "slab": "The slab was cut from the bulk crystal, with 4 atomic layers. The lowest 2 are held at the bulk's places. Its cell has 64 Ru, and one adsorbate on one side, which is 0.99 per nm².", "search": "The learned potential PET-MAD with D3 and another learned potential proposed poses from 240 starts and 48 further moves. DFT took a few steps in 18 trials, and went on to relax 9. The search was for the whole molecule, and didn't look for its reactions, whose products may lie much lower. One of DFT's starts was a structure from a separate study on the same slab. Whichever whole structure was lowest was relaxed further, with a tolerance of 0.005 eV/Å. A further search with PET-MAD, from 80 more starts, let the molecule's ligands slip on its metal, and DFT's trials include its best whole poses. Starts were put in contact, so a barrier may lie between the gas and a structure here.", "known_errors": "Against 16 measured energies of NH₃ and small organic molecules on Cu, Ag, Au and Pt, r²SCAN+rVV10 failed our check. It missed them by 0.22 eV on average (31% of their mean), always binding too strongly, and changes between like cases by 0.22 eV (42%). The other methods' errors in the energies were 11% in rev-vdW-DF2, 34% in vdW-DF2 and 55% in RPBE (4 cases). None of those adsorbates had Ru. Against the RPA on its own structures, on Cu, Ru, Mo and TiN, r²SCAN+rVV10 bound molecules more strongly by 0.42 eV on average (44%, in 38 cases), and atoms and radicals by 0.45 eV (12%, in 17). rev-vdW-DF2 did so by 21% and 13%. In 70 random cases, two searches that were at least as thorough as this one differed by over 0.05 eV in five (by up to 1.2 eV, or about 50%), and in a sixth only one of them found a minimum with the molecule whole. So a lower structure is missed in a few per cent or more. In 25 cases, 1.3 to 2 times the area moved the energy by 0.02 eV on average (1%), and 0.19 at most. On ten metallic faces two more held layers moved CO's and O's energies by 0.06 eV on average (2%), and by 0.13 at most.", "notes": ["A ligand has slipped or loosened, so that 6 of the molecule's 10 Ru–C bonds are still near a normal length."], "doubts": ["Some of these results are doubtful; see the notes after them."], "adsorption_energy_eV": {"r²SCAN+rVV10": -3.0, "rev-vdW-DF2": -2.65, "vdW-DF2": null}, "why_null": {"vdW-DF2": "It didn't keep this form in that functional. It is split into C7H9Ru (bonded to the surface's Ru) and C7H9 (bonded to the surface's Ru). Within the adsorbate 5 Ru–C bonds opened."}, "agreement": "The 2 functionals agree on the sign. They span 0.35 eV, or 12% of r²SCAN+rVV10's value.", "lower_product_from_another_start": {"about": "So in r²SCAN+rVV10 the whole adsorbate is at best metastable. The barrier to this wasn't calculated and may be high, and other products may lie lower.", "binding": "Its Ru is bonded to 3 Ru of the surface; 4 of its C are each bonded to 1 Ru of the surface; 1 of its H is bonded to 1 Ru of the surface. It has rearranged. Within the adsorbate 4 Ru–C and 1 C–H bonds opened and 1 Ru–H bond formed.", "energy_from_the_same_zero_eV": {"r²SCAN+rVV10": -3.91, "rev-vdW-DF2": -3.52, "vdW-DF2": -1.97}}, "in_r²SCAN+rVV10": {"geometry": {"about": "A bond here is a distance within 0.4 Å of the sum of two covalent radii, or 0.3 Å with H.", "binding": "Its Ru is bonded to 3 Ru of the surface; 3 of its C are each bonded to 1 Ru of the surface; 2 of its C are each bonded to 2 Ru of the surface. Within the adsorbate 4 Ru–C bonds opened.", "bonds_to_the_surface": {"adsorbate Ru (which had bonds to 10 C) to surface Ru": {"ang": [2.48, 2.5, 2.65], "bond_index_ICOBI": [0.6, 0.54, 0.39]}, "adsorbate C (which had bonds to 3 C and 1 Ru) to surface Ru": {"ang": [2.09], "bond_index_ICOBI": [0.46]}, "adsorbate C (which had bonds to 2 C, 1 H and 1 Ru) to surface Ru": {"ang": [2.16, 2.28, 2.35, 2.39, 2.4, 2.6], "bond_index_ICOBI": [0.47, 0.29, 0.21, 0.21, 0.23, 0.15]}}, "height_of_its_lowest_C_over_the_outermost_Ru_ang": 1.93, "its_most_changed_bonds_free_and_adsorbed_ang": {"Ru–C": [[2.188, 4.544], [2.178, 4.33], [2.177, 3.449], [2.18, 3.053]], "C–C": [[1.428, 1.544], [1.427, 1.505], [1.433, 1.467], [1.432, 1.458]], "C–H": [[1.079, 1.098], [1.079, 1.094], [1.094, 1.108], [1.08, 1.092]]}, "largest_move_in_the_slab_but_for_H_ang": {"Ru": 0.15}, "shortest_distance_to_its_periodic_images_ang": 2.08}, "parts_of_the_energy_eV": {"straining_the_slab": 0.4, "straining_the_adsorbate": 6.52, "between_its_periodic_images_without_the_slab": -0.1, "joining_the_two_in_those_shapes": -9.82}, "rVV10's_term_within_the_whole_eV": -1.49, "bader_charges_e": {"net_on_the_adsorbate's_atoms": -0.53, "at_its_closest_bonds_before_and_after": {"adsorbate Ru (which had bonds to 10 C)": [0.66, 0.39], "adsorbate C (which had bonds to 3 C and 1 Ru)": [-0.1, -0.1], "adsorbate C (which had bonds to 2 C, 1 H and 1 Ru)": [-0.11, -0.12], "surface Ru": [-0.06, -0.01]}}, "dipole_of_the_free_adsorbate_debye": 0.55, "work_function_clean_and_covered_eV": [5.15, 3.46], "d_band_centre_of_the_clean_site_from_the_fermi_level_eV": {"Ru": -1.59}, "other_relaxed_structures": [{"binding": "2 of its C are each bonded to 1 Ru of the surface; 1 of its C is bonded to 3 Ru of the surface; 1 of its H is bonded to 1 Ru of the surface.", "closest_bonds": ["adsorbate C (which had bonds to 2 C, 1 H and 1 Ru) to surface Ru, 2.36 Å", "adsorbate C (which had bonds to 2 C, 1 H and 1 Ru) to surface Ru, 2.37 Å"], "energy_from_the_same_zero_eV": -1.71}, {"binding": "Its H is near enough to the surface's Ru for a long or partial bond.", "closest_bonds": ["adsorbate H (which had bonds to 1 C) to surface Ru, 2.08 Å"], "energy_from_the_same_zero_eV": -1.19}], "structure": {"about": "In Å, from the slab's nearest atom, with z along the outward normal.", "cell_ang": [[10.788, 0.0, 0.0], [-5.394, 9.343, 0.0], [0.0, 0.0, 30.0]], "adsorbate": ["Ru -3.05 3.27 1.96", "C -1.57 -0.80 2.04", "C -0.21 -0.27 2.06", "C 0.88 -0.93 2.86", "C 0.58 -0.95 4.36", "C -0.31 1.18 1.93", "C -1.75 1.57 2.33", "C -2.52 0.28 2.19", "H -1.80 -1.83 2.34", "H 1.00 -1.96 2.49", "H 1.83 -0.43 2.66", "H 0.48 0.07 4.75", "H 1.39 -1.44 4.91", "H -0.34 -1.49 4.57", "H 0.49 1.79 2.34", "H -1.61 1.88 3.37", "H -3.47 0.14 2.69", "C -4.71 4.59 2.89", "C -4.92 3.28 3.42", "C -6.18 2.48 3.34", "C -7.39 3.23 3.89", "C -3.75 2.93 4.13", "C -2.82 4.01 4.07", "C -3.40 5.04 3.28", "H -5.46 5.19 2.38", "H -6.39 2.22 2.29", "H -6.04 1.53 3.86", "H -7.59 4.13 3.30", "H -7.24 3.53 4.93", "H -8.28 2.60 3.83", "H -3.59 1.99 4.63", "H -1.84 4.05 4.53", "H -2.95 5.99 3.05"], "nearest_atoms_of_the_slab": ["Ru 0.00 0.00 0.00", "Ru -2.74 -0.07 0.07", "Ru -6.77 2.29 -0.02", "Ru -1.38 2.33 0.13", "Ru -5.41 4.65 0.00", "Ru -1.39 -2.39 -0.02", "Ru -4.19 2.24 0.02", "Ru -2.71 4.76 -0.01", "Ru 1.32 2.33 -0.02", "Ru 1.33 -2.36 -0.05", "Ru 2.71 -0.04 -0.04", "Ru -5.43 -0.03 -0.03", "Ru -4.11 -2.38 -0.03", "Ru -8.13 4.64 -0.02", "Ru -1.39 6.97 -0.03", "Ru -0.01 4.67 -0.02"]}}, "as_the_other_functionals_relaxed_it": {"rev-vdW-DF2": {"lattice_longer_by_percent": 0.5, "binding": "Its Ru is bonded to 3 Ru of the surface; 4 of its C are each bonded to 1 Ru of the surface; 1 of its C is bonded to 2 Ru of the surface. Within the adsorbate 4 Ru–C bonds opened.", "bond_from_its_Ru_to_Ru_ang": 2.48}}, "orbital_levels_from_the_vacuum_eV": {"about": "An empty level within 1.2 eV of the vacuum is left out.", "r²SCAN+rVV10": {"free_adsorbate": {"highest_filled": -4.68}}}, "notes_on_the_results": {"doubts": ["It counts as whole, but has 4 Ru–C bonds stretched by over 18%, and so has gone part of the way to a reaction."]}, "runs_below": "They are those on the slab with its adsorbate, and any that ran out of memory. The references' had like inputs, and are left out with their warnings. The first steps were stopped after six on purpose, which the DFT code can call a failure.", "run_times": ["run in the DFT code that needed more memory: 72 s on 8 vCPUs (AMD EPYC).", "relaxations with a learned potential, and not DFT (97 atoms): 44 s on one shared H100.", "search for poses with the learned potential PET-MAD-S 1.6.0 and D3, 2 runs (97 atoms): 1,102 to 1,404 s each on 16 vCPUs (AMD EPYC, Intel Xeon).", "r²SCAN+rVV10 first steps from several poses in the DFT code, 5 runs (97 atoms): 437 to 1,763 s each on 8 vCPUs (AMD EPYC, Intel Xeon).", "r²SCAN+rVV10 relaxation, 10 runs (97 atoms): 135 to 1,170 s each on 8 vCPUs (AMD EPYC, AMD EPYC 9755, Intel Xeon).", "r²SCAN+rVV10 single point (97 atoms): 2,290 s on 16 vCPUs (AMD EPYC 9755).", "r²SCAN+rVV10 single point, 3 runs (97 atoms): 346 to 1,154 s each on 8 vCPUs (AMD EPYC, Intel Xeon).", "rev-vdW-DF2 relaxation, 2 runs (97 atoms): 539 to 1,471 s each on 8 vCPUs (AMD EPYC 9755, Intel Xeon).", "rev-vdW-DF2 single point, 2 runs (97 atoms): 125 to 184 s each on 8 vCPUs (AMD EPYC, AMD EPYC 9755).", "vdW-DF2 relaxation, 2 runs (97 atoms): 1,148 to 2,081 s each on 8 vCPUs (AMD EPYC 9755, Intel Xeon).", "vdW-DF2 single point, 2 runs (97 atoms): 87 to 178 s each on 16 vCPUs (AMD EPYC, AMD EPYC 9755)."]}